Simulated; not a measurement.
{"material": "amorphous P₂Ti₂O₉ on GaN", "family": "amorphous insulators on GaN and silicon carbide", "design": {"channel": "GaN", "host": "Ti", "guest": "P", "share": 0.5, "nitrogen": 0}, "what": "one periodic stack of amorphous P₂Ti₂O₉ and GaN(0001), with two interfaces", "formula": "Ga120Ti18H18N120O90P18", "method": "Quenched from the melt with the learned potential PET-MAD, and partly relaxed in r²SCAN with the channel's inner planes held. The barriers use this stack's line-up, HSE06 edges for the channel, and dielectric-dependent PBE0 edges for the vibrating glass. The channel is two mirrored halves, whose backs are capped with hydrogen and face each other across a gap.", "check_against_measurements": {"summary": "Barriers for holes were compared with 18 photoemission values from three groups, mostly of simple oxides on GaN. A change of insulator within one group's values was 0.63 eV off, against 1.03 eV for predicting no change, but among the metal oxides alone it was hardly better than predicting no change. Barriers for electrons failed the same check (1.6 eV off, no better than no change), and oxynitrides, the interface's own dipole and the other properties are unchecked.", "properties": {"barrier for holes": {"bar": "missed, with an error in a change of 0.63 eV, where 0.5 was allowed and predicting no change gives 1.03", "least_change_taken_as_resolved": "0.65 eV"}}, "failed": {"barrier for electrons": "an error in a change of 1.63 eV, against a bar of 0.50 and 1.60 for predicting no change"}}, "known_limit": "Against 12 measured cases on GaN and SiC, ten of this method's conduction edges were within about 0.8 eV, as often high as low. MgO's was about 3 eV too low, and that of an oxide of Al and Ti 1.5 eV too high. So a change in the barrier for electrons between insulators was no better than predicting none.", "caveats": ["By our own rule, a cell is partly crystallised if its cations' strongest Bragg peak is over half a perfect crystal's. Glassy ones have 0.15 to 0.4 of it, and some lie between.", "The hybrid's gaps of these glasses can miss those of real films by about 2 eV either way. Silica's is 9.9 eV against a measured 8.9 (Afanas'ev and Stesmans, 2000), and MgO's barriers on GaN are 2.3 eV for holes and 0.1 for electrons, against a measured 1.2 and 2.8 (Supardan and colleagues, 2019)."], "against_photoemission": "This very pair wasn't compared. In the check's TiO₂ on GaN, the insulator's conduction edge over the channel's valence edge is 0.53 eV above one group's measured value, and the barrier for holes is 0.34 eV above one group's measured value. This design may miss by another amount.", "quench_ps": 13.8, "partly_crystallised": false, "strongest_bragg_peak_of_the_cations": 0.227, "barriers_ev": {"electrons": 1.665, "holes": 1.213}, "r2scan_gap_at_one_k_point_ev": 2.083, "largest_force_left_ev_angstrom": 0.092, "structure_from_learned_potential": {"lattice_angstrom": [[9.567, 5.524, 0.0], [-9.567, 5.524, 0.0], [0.0, 0.0, 49.546]], "sites_fractional": [["Ga", 0.9998, 0.5029, 0.5646], ["Ga", 0.1637, 0.8289, 0.5672], ["Ga", 0.9985, 0.0042, 0.5677], ["Ga", 0.1615, 0.3323, 0.5602], ["Ga", 0.3287, 0.6653, 0.5648], ["Ga", 0.3291, 0.1657, 0.5647], ["Ga", 0.4909, 0.4932, 0.5669], ["Ga", 0.6599, 0.832, 0.5679], ["Ga", 0.4949, 0.9964, 0.5638], ["Ga", 0.6733, 0.3295, 0.5679], ["Ga", 0.8269, 0.6693, 0.5684], ["Ga", 0.8288, 0.1602, 0.5625], ["N", 0.1648, 0.6675, 0.5514], ["N", 0.3269, 0.9979, 0.5536], ["N", 0.1628, 0.1636, 0.5512], ["N", 0.3319, 0.5008, 0.552], ["N", 0.4964, 0.8296, 0.5526], ["N", 0.5046, 0.3317, 0.5549], ["N", 0.6568, 0.6626, 0.5545], ["N", 0.8283, 0.9923, 0.5529], ["N", 0.6629, 0.164, 0.5523], ["N", 0.8304, 0.5029, 0.5548], ["N", 0.9979, 0.8346, 0.5555], ["N", 0.9928, 0.3328, 0.5519], ["Ga", 0.1669, 0.6674, 0.5131], ["Ga", 0.3316, 0.9991, 0.5139], ["Ga", 0.1656, 0.1646, 0.5128], ["Ga", 0.3348, 0.5015, 0.513], ["Ga", 0.5003, 0.8324, 0.5136], ["Ga", 0.5015, 0.3336, 0.5145], ["Ga", 0.6653, 0.6663, 0.5147], ["Ga", 0.8328, 0.9977, 0.5138], ["Ga", 0.6658, 0.167, 0.5132], ["Ga", 0.8324, 0.5009, 0.5146], ["Ga", 0.9999, 0.8336, 0.5151], ["Ga", 0.9987, 0.3339, 0.5127], ["N", 0.0, 0.5, 0.501], ["N", 0.1667, 0.8333, 0.501], ["N", 0.0, 0.0, 0.501], ["N", 0.1667, 0.3333, 0.501], ["N", 0.3333, 0.6667, 0.501], ["N", 0.3333, 0.1667, 0.501], ["N", 0.5, 0.5, 0.501], ["N", 0.6667, 0.8333, 0.501], ["N", 0.5, 0.0, 0.501], ["N", 0.6667, 0.3333, 0.501], ["N", 0.8333, 0.6667, 0.501], ["N", 0.8333, 0.1667, 0.501], ["Ga", 0.0, 0.5, 0.4615], ["Ga", 0.1667, 0.8333, 0.4615], ["Ga", 0.0, 0.0, 0.4615], ["Ga", 0.1667, 0.3333, 0.4615], ["Ga", 0.3333, 0.6667, 0.4615], ["Ga", 0.3333, 0.1667, 0.4615], ["Ga", 0.5, 0.5, 0.4615], ["Ga", 0.6667, 0.8333, 0.4615], ["Ga", 0.5, 0.0, 0.4615], ["Ga", 0.6667, 0.3333, 0.4615], ["Ga", 0.8333, 0.6667, 0.4615], ["Ga", 0.8333, 0.1667, 0.4615], ["N", 0.1667, 0.6667, 0.4485], ["N", 0.3333, 1.0, 0.4485], ["N", 0.1667, 0.1667, 0.4485], ["N", 0.3333, 0.5, 0.4485], ["N", 0.5, 0.8333, 0.4485], ["N", 0.5, 0.3333, 0.4485], ["N", 0.6667, 0.6667, 0.4485], ["N", 0.8333, 1.0, 0.4485], ["N", 0.6667, 0.1667, 0.4485], ["N", 0.8333, 0.5, 0.4485], ["N", 0.0, 0.8333, 0.4485], ["N", 1.0, 0.3333, 0.4485], ["Ga", 0.1667, 0.6667, 0.409], ["Ga", 0.3333, 1.0, 0.409], ["Ga", 0.1667, 0.1667, 0.409], ["Ga", 0.3333, 0.5, 0.409], ["Ga", 0.5, 0.8333, 0.409], ["Ga", 0.5, 0.3333, 0.409], ["Ga", 0.6667, 0.6667, 0.409], ["Ga", 0.8333, 1.0, 0.409], ["Ga", 0.6667, 0.1667, 0.409], ["Ga", 0.8333, 0.5, 0.409], ["Ga", 0.0, 0.8333, 0.409], ["Ga", 1.0, 0.3333, 0.409], ["N", 0.0, 0.5, 0.3961], ["N", 0.1667, 0.8333, 0.3961], ["N", 0.0, 0.0, 0.3961], ["N", 0.1667, 0.3333, 0.3961], ["N", 0.3333, 0.6667, 0.3961], ["N", 0.3333, 0.1667, 0.3961], ["N", 0.5, 0.5, 0.3961], ["N", 0.6667, 0.8333, 0.3961], ["N", 0.5, 0.0, 0.3961], ["N", 0.6667, 0.3333, 0.3961], ["N", 0.8333, 0.6667, 0.3961], ["N", 0.8333, 0.1667, 0.3961], ["Ga", 0.0, 0.5, 0.3566], ["Ga", 0.1667, 0.8333, 0.3566], ["Ga", 0.0, 0.0, 0.3566], ["Ga", 0.1667, 0.3333, 0.3566], ["Ga", 0.3333, 0.6667, 0.3566], ["Ga", 0.3333, 0.1667, 0.3566], ["Ga", 0.5, 0.5, 0.3566], ["Ga", 0.6667, 0.8333, 0.3566], ["Ga", 0.5, 0.0, 0.3566], ["Ga", 0.6667, 0.3333, 0.3566], ["Ga", 0.8333, 0.6667, 0.3566], ["Ga", 0.8333, 0.1667, 0.3566], ["N", 0.1667, 0.6667, 0.3437], ["N", 0.3333, 1.0, 0.3437], ["N", 0.1667, 0.1667, 0.3437], ["N", 0.3333, 0.5, 0.3437], ["N", 0.5, 0.8333, 0.3437], ["N", 0.5, 0.3333, 0.3437], ["N", 0.6667, 0.6667, 0.3437], ["N", 0.8333, 1.0, 0.3437], ["N", 0.6667, 0.1667, 0.3437], ["N", 0.8333, 0.5, 0.3437], ["N", 0.0, 0.8333, 0.3437], ["N", 1.0, 0.3333, 0.3437], ["H", 0.3333, 1.0, 0.3231], ["H", 0.1667, 0.1667, 0.3231], ["H", 0.3333, 0.5, 0.3231], ["H", 0.5, 0.8333, 0.3231], ["H", 0.6667, 0.6667, 0.3231], ["H", 0.6667, 0.1667, 0.3231], ["H", 0.8333, 0.5, 0.3231], ["H", 0.0, 0.8333, 0.3231], ["H", 1.0, 0.3333, 0.3231], ["Ga", 0.9967, 0.4995, 0.9999], ["Ga", 0.1654, 0.8323, 0.0008], ["Ga", 0.9978, 0.9982, 0.9997], ["Ga", 0.1649, 0.3306, 0.9993], ["Ga", 0.3283, 0.6622, 0.9999], ["Ga", 0.3305, 0.1661, 0.0025], ["Ga", 0.4962, 0.4954, 0.0014], ["Ga", 0.6606, 0.8355, 0.0012], ["Ga", 0.5031, 0.0052, 0.0015], ["Ga", 0.6635, 0.3334, 0.9975], ["Ga", 0.8329, 0.6678, 0.9999], ["Ga", 0.8349, 0.1647, 0.9987], ["N", 0.1654, 0.6647, 0.0132], ["N", 0.3332, 0.9997, 0.0129], ["N", 0.1617, 0.1647, 0.0137], ["N", 0.3305, 0.4983, 0.0131], ["N", 0.4924, 0.8313, 0.0131], ["N", 0.5005, 0.3317, 0.014], ["N", 0.6635, 0.6671, 0.0114], ["N", 0.8294, 0.9965, 0.0135], ["N", 0.6715, 0.1723, 0.0125], ["N", 0.8286, 0.4989, 0.0124], ["N", 0.9986, 0.8322, 0.0133], ["N", 0.0006, 0.3339, 0.0118], ["Ga", 0.1666, 0.6661, 0.0524], ["Ga", 0.3333, 0.9997, 0.0526], ["Ga", 0.1654, 0.1665, 0.0526], ["Ga", 0.3324, 0.4995, 0.0524], ["Ga", 0.4986, 0.8327, 0.0526], ["Ga", 0.5012, 0.3332, 0.0527], ["Ga", 0.6667, 0.6669, 0.0521], ["Ga", 0.8334, 0.0001, 0.0524], ["Ga", 0.6686, 0.1688, 0.0519], ["Ga", 0.8322, 0.4993, 0.0518], ["Ga", 0.9997, 0.8335, 0.0524], ["Ga", 0.0003, 0.3333, 0.0517], ["N", 0.0, 0.5, 0.0653], ["N", 0.1667, 0.8333, 0.0653], ["N", 0.0, 0.0, 0.0653], ["N", 0.1667, 0.3333, 0.0653], ["N", 0.3333, 0.6667, 0.0653], ["N", 0.3333, 0.1667, 0.0653], ["N", 0.5, 0.5, 0.0653], ["N", 0.6667, 0.8333, 0.0653], ["N", 0.5, 0.0, 0.0653], ["N", 0.6667, 0.3333, 0.0653], ["N", 0.8333, 0.6667, 0.0653], ["N", 0.8333, 0.1667, 0.0653], ["Ga", 0.0, 0.5, 0.1048], ["Ga", 0.1667, 0.8333, 0.1048], ["Ga", 0.0, 0.0, 0.1048], ["Ga", 0.1667, 0.3333, 0.1048], ["Ga", 0.3333, 0.6667, 0.1048], ["Ga", 0.3333, 0.1667, 0.1048], ["Ga", 0.5, 0.5, 0.1048], ["Ga", 0.6667, 0.8333, 0.1048], ["Ga", 0.5, 0.0, 0.1048], ["Ga", 0.6667, 0.3333, 0.1048], ["Ga", 0.8333, 0.6667, 0.1048], ["Ga", 0.8333, 0.1667, 0.1048], ["N", 0.1667, 0.6667, 0.1178], ["N", 0.3333, 1.0, 0.1178], ["N", 0.1667, 0.1667, 0.1178], ["N", 0.3333, 0.5, 0.1178], ["N", 0.5, 0.8333, 0.1178], ["N", 0.5, 0.3333, 0.1178], ["N", 0.6667, 0.6667, 0.1178], ["N", 0.8333, 1.0, 0.1178], ["N", 0.6667, 0.1667, 0.1178], ["N", 0.8333, 0.5, 0.1178], ["N", 0.0, 0.8333, 0.1178], ["N", 1.0, 0.3333, 0.1178], ["Ga", 0.1667, 0.6667, 0.1573], ["Ga", 0.3333, 1.0, 0.1573], ["Ga", 0.1667, 0.1667, 0.1573], ["Ga", 0.3333, 0.5, 0.1573], ["Ga", 0.5, 0.8333, 0.1573], ["Ga", 0.5, 0.3333, 0.1573], ["Ga", 0.6667, 0.6667, 0.1573], ["Ga", 0.8333, 1.0, 0.1573], ["Ga", 0.6667, 0.1667, 0.1573], ["Ga", 0.8333, 0.5, 0.1573], ["Ga", 0.0, 0.8333, 0.1573], ["Ga", 1.0, 0.3333, 0.1573], ["N", 0.0, 0.5, 0.1702], ["N", 0.1667, 0.8333, 0.1702], ["N", 0.0, 0.0, 0.1702], ["N", 0.1667, 0.3333, 0.1702], ["N", 0.3333, 0.6667, 0.1702], ["N", 0.3333, 0.1667, 0.1702], ["N", 0.5, 0.5, 0.1702], ["N", 0.6667, 0.8333, 0.1702], ["N", 0.5, 0.0, 0.1702], ["N", 0.6667, 0.3333, 0.1702], ["N", 0.8333, 0.6667, 0.1702], ["N", 0.8333, 0.1667, 0.1702], ["Ga", 0.0, 0.5, 0.2097], ["Ga", 0.1667, 0.8333, 0.2097], ["Ga", 0.0, 0.0, 0.2097], ["Ga", 0.1667, 0.3333, 0.2097], ["Ga", 0.3333, 0.6667, 0.2097], ["Ga", 0.3333, 0.1667, 0.2097], ["Ga", 0.5, 0.5, 0.2097], ["Ga", 0.6667, 0.8333, 0.2097], ["Ga", 0.5, 0.0, 0.2097], ["Ga", 0.6667, 0.3333, 0.2097], ["Ga", 0.8333, 0.6667, 0.2097], ["Ga", 0.8333, 0.1667, 0.2097], ["N", 0.1667, 0.6667, 0.2226], ["N", 0.3333, 1.0, 0.2226], ["N", 0.1667, 0.1667, 0.2226], ["N", 0.3333, 0.5, 0.2226], ["N", 0.5, 0.8333, 0.2226], ["N", 0.5, 0.3333, 0.2226], ["N", 0.6667, 0.6667, 0.2226], ["N", 0.8333, 1.0, 0.2226], ["N", 0.6667, 0.1667, 0.2226], ["N", 0.8333, 0.5, 0.2226], ["N", 0.0, 0.8333, 0.2226], ["N", 1.0, 0.3333, 0.2226], ["H", 0.3333, 1.0, 0.2432], ["H", 0.1667, 0.1667, 0.2432], ["H", 0.3333, 0.5, 0.2432], ["H", 0.5, 0.8333, 0.2432], ["H", 0.6667, 0.6667, 0.2432], ["H", 0.6667, 0.1667, 0.2432], ["H", 0.8333, 0.5, 0.2432], ["H", 0.0, 0.8333, 0.2432], ["H", 1.0, 0.3333, 0.2432], ["O", 0.8549, 0.2348, 0.8268], ["O", 0.6427, 0.8379, 0.6056], ["O", 0.2986, 0.6581, 0.6019], ["O", 0.2304, 0.4701, 0.8297], ["O", 0.1598, 0.817, 0.9641], ["Ti", 0.0137, 0.1856, 0.6251], ["O", 0.632, 0.8573, 0.9637], ["P", 0.8115, 0.6879, 0.9325], ["O", 0.4728, 0.8155, 0.6961], ["O", 0.9851, 0.9859, 0.9633], ["P", 0.7862, 0.2329, 0.6202], ["O", 0.9409, 0.7012, 0.9178], ["O", 0.071, 0.2548, 0.804], ["O", 0.0535, 0.4819, 0.8018], ["P", 0.0907, 0.8931, 0.8075], ["P", 0.6267, 0.9983, 0.8009], ["Ti", 0.2418, 0.5225, 0.7424], ["O", 0.4669, 0.4527, 0.9649], ["O", 0.7421, 0.9175, 0.7005], ["P", 0.7561, 0.4367, 0.7322], ["O", 0.3458, 0.7208, 0.7531], ["O", 0.8225, 0.5406, 0.7571], ["O", 0.8453, 0.8199, 0.6567], ["O", 0.3125, 0.8069, 0.799], ["O", 0.2459, 0.4697, 0.779], ["O", 0.1654, 0.323, 0.5972], ["P", 0.3317, 0.3193, 0.954], ["O", 0.3965, 0.8521, 0.6492], ["Ti", 0.0524, 0.6716, 0.9439], ["O", 0.1068, 0.3282, 0.7363], ["Ti", 0.4361, 0.3799, 0.721], ["O", 0.641, 0.3356, 0.9603], ["O", 0.3909, 0.5075, 0.7323], ["O", 0.4844, 0.6375, 0.837], ["P", 0.4878, 0.5536, 0.6691], ["O", 0.4237, 0.4443, 0.6033], ["O", 0.1862, 0.7921, 0.6892], ["O", 0.6719, 0.1217, 0.6386], ["O", 0.9947, 0.9528, 0.8148], ["O", 0.9882, 0.1102, 0.7087], ["O", 0.5863, 0.6701, 0.6906], ["O", 0.2012, 0.3261, 0.9616], ["O", 0.8268, 0.1471, 0.5999], ["O", 0.3033, 0.1862, 0.6011], ["O", 0.9182, 0.0672, 0.9079], ["O", 0.6566, 0.2776, 0.8396], ["Ti", 0.7676, 0.0035, 0.8854], ["Ti", 0.8662, 0.0107, 0.9426], ["P", 0.1523, 0.8975, 0.7036], ["O", 0.6987, 0.1186, 0.8772], ["O", 0.0335, 0.5286, 0.6011], ["O", 0.2493, 0.2581, 0.7086], ["Ti", 0.928, 0.0866, 0.8208], ["O", 0.796, 0.6938, 0.6038], ["P", 0.1464, 0.4161, 0.803], ["O", 0.0622, 0.8024, 0.7272], ["O", 0.3239, 0.6304, 0.962], ["O", 0.3366, 0.7511, 0.8608], ["O", 0.3657, 0.58, 0.6643], ["O", 0.5471, 0.0336, 0.9647], ["O", 0.0694, 0.5713, 0.7528], ["O", 0.1695, 0.8804, 0.832], ["P", 0.5754, 0.938, 0.9471], ["Ti", 0.3433, 0.8779, 0.8381], ["O", 0.86, 0.1437, 0.9633], ["O", 0.0709, 0.9396, 0.6851], ["Ti", 0.5517, 0.9312, 0.628], ["O", 0.7857, 0.8074, 0.929], ["O", 0.2791, 0.0258, 0.7148], ["O", 0.5464, 0.9142, 0.7754], ["O", 0.5769, 0.5833, 0.6437], ["P", 0.1647, 0.6541, 0.6132], ["O", 0.3249, 0.1861, 0.9658], ["Ti", 0.9524, 0.56, 0.7828], ["O", 0.4282, 0.8434, 0.9337], ["Ti", 0.5791, 0.1761, 0.8715], ["O", 0.3911, 0.626, 0.9122], ["O", 0.6533, 0.1515, 0.796], ["O", 0.7624, 0.995, 0.7999], ["O", 0.627, 0.8489, 0.6557], ["O", 0.0043, 0.741, 0.7953], ["O", 0.2201, 0.2754, 0.639], ["P", 0.6056, 0.822, 0.6866], ["O", 0.8774, 0.514, 0.7099], ["O", 0.1894, 0.6586, 0.9229], ["O", 0.5787, 0.2708, 0.9016], ["O", 0.7324, 0.3154, 0.604], ["O", 0.3634, 0.9556, 0.7568], ["O", 0.1957, 0.9934, 0.7868], ["Ti", 0.4497, 0.681, 0.8733], ["O", 0.6829, 0.5522, 0.9222], ["P", 0.3772, 0.4773, 0.8398], ["Ti", 0.06, 0.6289, 0.719], ["O", 0.1599, 0.6326, 0.6438], ["O", 0.6324, 0.4551, 0.7227], ["O", 0.7249, 0.2937, 0.7375], ["O", 0.9959, 0.0464, 0.6038], ["O", 0.5423, 0.9428, 0.8262], ["O", 0.9255, 0.3092, 0.6349], ["O", 0.1912, 0.582, 0.707], ["O", 0.9927, 0.5188, 0.9634], ["Ti", 0.9166, 0.9695, 0.6812], ["O", 0.8453, 0.6658, 0.9623], ["O", 0.1249, 0.1094, 0.7481], ["O", 0.6241, 0.8225, 0.8797], ["O", 0.6776, 0.0018, 0.9243], ["O", 0.3746, 0.3213, 0.9246], ["O", 0.8778, 0.041, 0.8538], ["Ti", 0.5704, 0.3657, 0.9306], ["O", 0.4056, 0.2491, 0.7489], ["O", 0.4906, 0.9783, 0.5998], ["O", 0.3976, 0.3726, 0.8258], ["O", 0.1659, 0.7896, 0.6041], ["O", 0.9451, 0.0924, 0.6555], ["O", 0.8, 0.41, 0.8017], ["P", 0.1159, 0.202, 0.7256], ["Ti", 0.2777, 0.0739, 0.7527], ["P", 0.2893, 0.3106, 0.6114], ["O", 0.4153, 0.0306, 0.8597], ["P", 0.7515, 0.2756, 0.8173], ["O", 0.359, 0.4763, 0.8708], ["Ti", 0.2979, 0.7104, 0.6723], ["P", 0.3789, 0.8436, 0.7711], ["O", 0.4574, 0.4179, 0.6815], ["Ti", 0.7238, 0.7515, 0.6296], ["P", 0.3285, 0.6779, 0.9329]]}, "structure_after_r2scan": {"lattice_angstrom": [[9.567, 5.524, 0.0], [-9.567, 5.524, 0.0], [0.0, 0.0, 49.546]], "sites_fractional": [["Ga", 0.0037, 0.5045, 0.5655], ["Ga", 0.1667, 0.8295, 0.568], ["Ga", 0.0009, 0.0058, 0.5686], ["Ga", 0.1645, 0.3336, 0.561], ["Ga", 0.3322, 0.6666, 0.5648], ["Ga", 0.3323, 0.1673, 0.5652], ["Ga", 0.4946, 0.4951, 0.5671], ["Ga", 0.663, 0.8337, 0.5681], ["Ga", 0.4977, 0.9979, 0.5642], ["Ga", 0.6767, 0.3313, 0.5681], ["Ga", 0.831, 0.6719, 0.5686], ["Ga", 0.8313, 0.1616, 0.5632], ["N", 0.1676, 0.6687, 0.5517], ["N", 0.3293, 0.9989, 0.5539], ["N", 0.1653, 0.165, 0.5517], ["N", 0.3345, 0.5015, 0.5521], ["N", 0.4995, 0.8314, 0.5526], ["N", 0.5077, 0.3333, 0.5549], ["N", 0.6602, 0.6643, 0.5548], ["N", 0.8315, 0.9945, 0.5532], ["N", 0.6662, 0.1658, 0.5524], ["N", 0.8344, 0.5048, 0.5551], ["N", 0.002, 0.837, 0.5557], ["N", 0.996, 0.3341, 0.5524], ["Ga", 0.1671, 0.6676, 0.5133], ["Ga", 0.3318, 0.9991, 0.5142], ["Ga", 0.1657, 0.1647, 0.5131], ["Ga", 0.3349, 0.5015, 0.5132], ["Ga", 0.5007, 0.8327, 0.5137], ["Ga", 0.5019, 0.3338, 0.5146], ["Ga", 0.6657, 0.6667, 0.5149], ["Ga", 0.8332, 0.9979, 0.514], ["Ga", 0.6663, 0.1671, 0.5134], ["Ga", 0.8332, 0.5012, 0.5148], ["Ga", 0.0007, 0.8343, 0.5153], ["Ga", 0.9991, 0.3341, 0.5131], ["N", 0.0, 0.5, 0.501], ["N", 0.1667, 0.8333, 0.501], ["N", 0.0, 0.0, 0.501], ["N", 0.1667, 0.3333, 0.501], ["N", 0.3333, 0.6667, 0.501], ["N", 0.3333, 0.1667, 0.501], ["N", 0.5, 0.5, 0.501], ["N", 0.6667, 0.8333, 0.501], ["N", 0.5, 0.0, 0.501], ["N", 0.6667, 0.3333, 0.501], ["N", 0.8333, 0.6667, 0.501], ["N", 0.8333, 0.1667, 0.501], ["Ga", 0.0, 0.5, 0.4615], ["Ga", 0.1667, 0.8333, 0.4615], ["Ga", 0.0, 0.0, 0.4615], ["Ga", 0.1667, 0.3333, 0.4615], ["Ga", 0.3333, 0.6667, 0.4615], ["Ga", 0.3333, 0.1667, 0.4615], ["Ga", 0.5, 0.5, 0.4615], ["Ga", 0.6667, 0.8333, 0.4615], ["Ga", 0.5, 0.0, 0.4615], ["Ga", 0.6667, 0.3333, 0.4615], ["Ga", 0.8333, 0.6667, 0.4615], ["Ga", 0.8333, 0.1667, 0.4615], ["N", 0.1667, 0.6667, 0.4485], ["N", 0.3333, 1.0, 0.4485], ["N", 0.1667, 0.1667, 0.4485], ["N", 0.3333, 0.5, 0.4485], ["N", 0.5, 0.8333, 0.4485], ["N", 0.5, 0.3333, 0.4485], ["N", 0.6667, 0.6667, 0.4485], ["N", 0.8333, 1.0, 0.4485], ["N", 0.6667, 0.1667, 0.4485], ["N", 0.8333, 0.5, 0.4485], ["N", 0.0, 0.8333, 0.4485], ["N", 1.0, 0.3333, 0.4485], ["Ga", 0.1667, 0.6667, 0.409], ["Ga", 0.3333, 1.0, 0.409], ["Ga", 0.1667, 0.1667, 0.409], ["Ga", 0.3333, 0.5, 0.409], ["Ga", 0.5, 0.8333, 0.409], ["Ga", 0.5, 0.3333, 0.409], ["Ga", 0.6667, 0.6667, 0.409], ["Ga", 0.8333, 1.0, 0.409], ["Ga", 0.6667, 0.1667, 0.409], ["Ga", 0.8333, 0.5, 0.409], ["Ga", 0.0, 0.8333, 0.409], ["Ga", 1.0, 0.3333, 0.409], ["N", 0.0, 0.5, 0.3961], ["N", 0.1667, 0.8333, 0.3961], ["N", 0.0, 0.0, 0.3961], ["N", 0.1667, 0.3333, 0.3961], ["N", 0.3333, 0.6667, 0.3961], ["N", 0.3333, 0.1667, 0.3961], ["N", 0.5, 0.5, 0.3961], ["N", 0.6667, 0.8333, 0.3961], ["N", 0.5, 0.0, 0.3961], ["N", 0.6667, 0.3333, 0.3961], ["N", 0.8333, 0.6667, 0.3961], ["N", 0.8333, 0.1667, 0.3961], ["Ga", 0.0, 0.5, 0.3566], ["Ga", 0.1667, 0.8333, 0.3566], ["Ga", 0.0, 0.0, 0.3566], ["Ga", 0.1667, 0.3333, 0.3566], ["Ga", 0.3333, 0.6667, 0.3566], ["Ga", 0.3333, 0.1667, 0.3566], ["Ga", 0.5, 0.5, 0.3566], ["Ga", 0.6667, 0.8333, 0.3566], ["Ga", 0.5, 0.0, 0.3566], ["Ga", 0.6667, 0.3333, 0.3566], ["Ga", 0.8333, 0.6667, 0.3566], ["Ga", 0.8333, 0.1667, 0.3566], ["N", 0.1667, 0.6667, 0.3437], ["N", 0.3333, 1.0, 0.3437], ["N", 0.1667, 0.1667, 0.3437], ["N", 0.3333, 0.5, 0.3437], ["N", 0.5, 0.8333, 0.3437], ["N", 0.5, 0.3333, 0.3437], ["N", 0.6667, 0.6667, 0.3437], ["N", 0.8333, 1.0, 0.3437], ["N", 0.6667, 0.1667, 0.3437], ["N", 0.8333, 0.5, 0.3437], ["N", 0.0, 0.8333, 0.3437], ["N", 1.0, 0.3333, 0.3437], ["H", 0.3333, 1.0, 0.3231], ["H", 0.1667, 0.1667, 0.3231], ["H", 0.3333, 0.5, 0.3231], ["H", 0.5, 0.8333, 0.3231], ["H", 0.6667, 0.6667, 0.3231], ["H", 0.6667, 0.1667, 0.3231], ["H", 0.8333, 0.5, 0.3231], ["H", 0.0, 0.8333, 0.3231], ["H", 1.0, 0.3333, 0.3231], ["Ga", 0.9989, 0.5014, 0.9995], ["Ga", 0.1674, 0.8325, 0.0002], ["Ga", 0.0001, 0.999, 0.0004], ["Ga", 0.167, 0.3309, 0.9989], ["Ga", 0.3319, 0.6633, 0.9997], ["Ga", 0.332, 0.1667, 0.0026], ["Ga", 0.4983, 0.4965, 0.0015], ["Ga", 0.6635, 0.8361, 0.0013], ["Ga", 0.506, 0.0065, 0.0011], ["Ga", 0.6654, 0.3354, 0.9975], ["Ga", 0.8336, 0.6689, 0.0007], ["Ga", 0.837, 0.1664, 0.9992], ["N", 0.1682, 0.6656, 0.0129], ["N", 0.3354, 0.0002, 0.0126], ["N", 0.1641, 0.1663, 0.0139], ["N", 0.332, 0.4987, 0.013], ["N", 0.4952, 0.833, 0.013], ["N", 0.5022, 0.3325, 0.0141], ["N", 0.6639, 0.6678, 0.0123], ["N", 0.8317, 0.9974, 0.0138], ["N", 0.6732, 0.1739, 0.0126], ["N", 0.831, 0.5001, 0.0124], ["N", 0.0015, 0.8326, 0.0133], ["N", 0.0036, 0.3361, 0.0118], ["Ga", 0.1669, 0.6662, 0.0521], ["Ga", 0.3335, 0.9996, 0.0524], ["Ga", 0.1657, 0.1669, 0.0527], ["Ga", 0.3325, 0.4995, 0.0523], ["Ga", 0.4987, 0.8329, 0.0525], ["Ga", 0.5014, 0.3333, 0.0527], ["Ga", 0.6664, 0.667, 0.0523], ["Ga", 0.8335, 0.0001, 0.0525], ["Ga", 0.6686, 0.1691, 0.0519], ["Ga", 0.8325, 0.4992, 0.0518], ["Ga", 0.0003, 0.8335, 0.0524], ["Ga", 0.0009, 0.3338, 0.0516], ["N", 0.0, 0.5, 0.0653], ["N", 0.1667, 0.8333, 0.0653], ["N", 0.0, 0.0, 0.0653], ["N", 0.1667, 0.3333, 0.0653], ["N", 0.3333, 0.6667, 0.0653], ["N", 0.3333, 0.1667, 0.0653], ["N", 0.5, 0.5, 0.0653], ["N", 0.6667, 0.8333, 0.0653], ["N", 0.5, 0.0, 0.0653], ["N", 0.6667, 0.3333, 0.0653], ["N", 0.8333, 0.6667, 0.0653], ["N", 0.8333, 0.1667, 0.0653], ["Ga", 0.0, 0.5, 0.1048], ["Ga", 0.1667, 0.8333, 0.1048], ["Ga", 0.0, 0.0, 0.1048], ["Ga", 0.1667, 0.3333, 0.1048], ["Ga", 0.3333, 0.6667, 0.1048], ["Ga", 0.3333, 0.1667, 0.1048], ["Ga", 0.5, 0.5, 0.1048], ["Ga", 0.6667, 0.8333, 0.1048], ["Ga", 0.5, 0.0, 0.1048], ["Ga", 0.6667, 0.3333, 0.1048], ["Ga", 0.8333, 0.6667, 0.1048], ["Ga", 0.8333, 0.1667, 0.1048], ["N", 0.1667, 0.6667, 0.1178], ["N", 0.3333, 1.0, 0.1178], ["N", 0.1667, 0.1667, 0.1178], ["N", 0.3333, 0.5, 0.1178], ["N", 0.5, 0.8333, 0.1178], ["N", 0.5, 0.3333, 0.1178], ["N", 0.6667, 0.6667, 0.1178], ["N", 0.8333, 1.0, 0.1178], ["N", 0.6667, 0.1667, 0.1178], ["N", 0.8333, 0.5, 0.1178], ["N", 0.0, 0.8333, 0.1178], ["N", 1.0, 0.3333, 0.1178], ["Ga", 0.1667, 0.6667, 0.1573], ["Ga", 0.3333, 1.0, 0.1573], ["Ga", 0.1667, 0.1667, 0.1573], ["Ga", 0.3333, 0.5, 0.1573], ["Ga", 0.5, 0.8333, 0.1573], ["Ga", 0.5, 0.3333, 0.1573], ["Ga", 0.6667, 0.6667, 0.1573], ["Ga", 0.8333, 1.0, 0.1573], ["Ga", 0.6667, 0.1667, 0.1573], ["Ga", 0.8333, 0.5, 0.1573], ["Ga", 0.0, 0.8333, 0.1573], ["Ga", 1.0, 0.3333, 0.1573], ["N", 0.0, 0.5, 0.1702], ["N", 0.1667, 0.8333, 0.1702], ["N", 0.0, 0.0, 0.1702], ["N", 0.1667, 0.3333, 0.1702], ["N", 0.3333, 0.6667, 0.1702], ["N", 0.3333, 0.1667, 0.1702], ["N", 0.5, 0.5, 0.1702], ["N", 0.6667, 0.8333, 0.1702], ["N", 0.5, 0.0, 0.1702], ["N", 0.6667, 0.3333, 0.1702], ["N", 0.8333, 0.6667, 0.1702], ["N", 0.8333, 0.1667, 0.1702], ["Ga", 0.0, 0.5, 0.2097], ["Ga", 0.1667, 0.8333, 0.2097], ["Ga", 0.0, 0.0, 0.2097], ["Ga", 0.1667, 0.3333, 0.2097], ["Ga", 0.3333, 0.6667, 0.2097], ["Ga", 0.3333, 0.1667, 0.2097], ["Ga", 0.5, 0.5, 0.2097], ["Ga", 0.6667, 0.8333, 0.2097], ["Ga", 0.5, 0.0, 0.2097], ["Ga", 0.6667, 0.3333, 0.2097], ["Ga", 0.8333, 0.6667, 0.2097], ["Ga", 0.8333, 0.1667, 0.2097], ["N", 0.1667, 0.6667, 0.2226], ["N", 0.3333, 1.0, 0.2226], ["N", 0.1667, 0.1667, 0.2226], ["N", 0.3333, 0.5, 0.2226], ["N", 0.5, 0.8333, 0.2226], ["N", 0.5, 0.3333, 0.2226], ["N", 0.6667, 0.6667, 0.2226], ["N", 0.8333, 1.0, 0.2226], ["N", 0.6667, 0.1667, 0.2226], ["N", 0.8333, 0.5, 0.2226], ["N", 0.0, 0.8333, 0.2226], ["N", 1.0, 0.3333, 0.2226], ["H", 0.3333, 1.0, 0.2432], ["H", 0.1667, 0.1667, 0.2432], ["H", 0.3333, 0.5, 0.2432], ["H", 0.5, 0.8333, 0.2432], ["H", 0.6667, 0.6667, 0.2432], ["H", 0.6667, 0.1667, 0.2432], ["H", 0.8333, 0.5, 0.2432], ["H", 0.0, 0.8333, 0.2432], ["H", 1.0, 0.3333, 0.2432], ["O", 0.8973, 0.2524, 0.8291], ["O", 0.6531, 0.8449, 0.6057], ["O", 0.3103, 0.6637, 0.602], ["O", 0.279, 0.4789, 0.832], ["O", 0.1678, 0.8151, 0.9636], ["Ti", 0.0239, 0.1937, 0.6257], ["O", 0.6434, 0.8609, 0.9639], ["P", 0.816, 0.6963, 0.9336], ["O", 0.4968, 0.8284, 0.6962], ["O", 0.9977, 0.9922, 0.964], ["P", 0.794, 0.238, 0.6208], ["O", 0.9471, 0.7016, 0.921], ["O", 0.1132, 0.2696, 0.8061], ["O", 0.1024, 0.5007, 0.8055], ["P", 0.1334, 0.9069, 0.809], ["P", 0.6696, 0.0152, 0.8026], ["Ti", 0.2847, 0.5336, 0.7445], ["O", 0.4701, 0.4534, 0.9649], ["O", 0.7676, 0.9368, 0.7002], ["P", 0.7921, 0.4399, 0.7351], ["O", 0.3929, 0.7316, 0.7554], ["O", 0.873, 0.5535, 0.7581], ["O", 0.8683, 0.8403, 0.6564], ["O", 0.3553, 0.8218, 0.8003], ["O", 0.2888, 0.4825, 0.7811], ["O", 0.1737, 0.3277, 0.598], ["P", 0.3369, 0.3192, 0.9539], ["O", 0.4133, 0.8557, 0.6496], ["Ti", 0.0728, 0.6724, 0.9421], ["O", 0.1476, 0.3392, 0.7381], ["Ti", 0.4767, 0.3895, 0.7221], ["O", 0.6471, 0.3435, 0.9603], ["O", 0.433, 0.5152, 0.7344], ["O", 0.5275, 0.6639, 0.8369], ["P", 0.5169, 0.5675, 0.6702], ["O", 0.4338, 0.4522, 0.6037], ["O", 0.2076, 0.7913, 0.6904], ["O", 0.6798, 0.1287, 0.6392], ["O", 0.0373, 0.9665, 0.8162], ["O", 0.0262, 0.1206, 0.7105], ["O", 0.6156, 0.6884, 0.6908], ["O", 0.2059, 0.3263, 0.9614], ["O", 0.8337, 0.1512, 0.6006], ["O", 0.3126, 0.1931, 0.6014], ["O", 0.9454, 0.0913, 0.9098], ["O", 0.6972, 0.297, 0.8405], ["Ti", 0.804, 0.0251, 0.8855], ["Ti", 0.8828, 0.0215, 0.9433], ["P", 0.1706, 0.8918, 0.7057], ["O", 0.7379, 0.1427, 0.8784], ["O", 0.0454, 0.53, 0.6018], ["O", 0.2878, 0.2677, 0.7101], ["Ti", 0.9715, 0.1001, 0.8221], ["O", 0.8125, 0.7061, 0.6039], ["P", 0.1921, 0.431, 0.8055], ["O", 0.0898, 0.7968, 0.73], ["O", 0.3391, 0.6355, 0.9619], ["O", 0.3744, 0.7669, 0.8625], ["O", 0.3899, 0.5869, 0.666], ["O", 0.561, 0.0387, 0.9648], ["O", 0.1151, 0.5744, 0.7557], ["O", 0.2106, 0.8943, 0.8337], ["P", 0.5907, 0.9445, 0.947], ["Ti", 0.3854, 0.8941, 0.8393], ["O", 0.8696, 0.1493, 0.9642], ["O", 0.079, 0.9258, 0.6884], ["Ti", 0.5645, 0.9382, 0.6279], ["O", 0.805, 0.8232, 0.9274], ["O", 0.2981, 0.0229, 0.7158], ["O", 0.5894, 0.9325, 0.7771], ["O", 0.6011, 0.5979, 0.6441], ["P", 0.1763, 0.657, 0.6139], ["O", 0.3285, 0.1862, 0.966], ["Ti", 0.9999, 0.5738, 0.785], ["O", 0.4421, 0.8496, 0.9339], ["Ti", 0.6145, 0.1963, 0.8722], ["O", 0.4223, 0.6377, 0.9129], ["O", 0.6975, 0.1687, 0.7979], ["O", 0.8045, 0.0102, 0.8019], ["O", 0.649, 0.8636, 0.6556], ["O", 0.0477, 0.755, 0.7969], ["O", 0.2368, 0.2866, 0.6399], ["P", 0.6307, 0.8386, 0.6864], ["O", 0.9108, 0.4997, 0.712], ["O", 0.2093, 0.6564, 0.9219], ["O", 0.602, 0.2858, 0.9021], ["O", 0.7426, 0.3213, 0.6042], ["O", 0.4013, 0.9627, 0.7572], ["O", 0.2401, 0.0072, 0.7886], ["Ti", 0.4916, 0.6998, 0.8739], ["O", 0.6883, 0.5642, 0.9217], ["P", 0.4352, 0.5019, 0.84], ["Ti", 0.0897, 0.6249, 0.7219], ["O", 0.1765, 0.6364, 0.6444], ["O", 0.6746, 0.4665, 0.725], ["O", 0.7508, 0.2969, 0.743], ["O", 0.001, 0.0499, 0.6047], ["O", 0.5852, 0.9607, 0.828], ["O", 0.933, 0.3129, 0.6357], ["O", 0.2288, 0.5917, 0.7095], ["O", 0.9974, 0.5244, 0.963], ["Ti", 0.9439, 0.9836, 0.6826], ["O", 0.8223, 0.6723, 0.964], ["O", 0.1628, 0.1199, 0.75], ["O", 0.6626, 0.8427, 0.8803], ["O", 0.6933, 0.0091, 0.9245], ["O", 0.3809, 0.3209, 0.9247], ["O", 0.9224, 0.0593, 0.8553], ["Ti", 0.5803, 0.3766, 0.9303], ["O", 0.4453, 0.2547, 0.7492], ["O", 0.4995, 0.9862, 0.6002], ["O", 0.4655, 0.4055, 0.8255], ["O", 0.1731, 0.7904, 0.6049], ["O", 0.9748, 0.1111, 0.6575], ["O", 0.8465, 0.4274, 0.8033], ["P", 0.1552, 0.2125, 0.7273], ["Ti", 0.3146, 0.0806, 0.7535], ["P", 0.3002, 0.3178, 0.612], ["O", 0.4543, 0.0479, 0.8609], ["P", 0.7947, 0.2923, 0.8191], ["O", 0.4239, 0.4988, 0.8713], ["Ti", 0.3188, 0.7152, 0.6732], ["P", 0.4221, 0.8564, 0.7724], ["O", 0.4951, 0.435, 0.6828], ["Ti", 0.7447, 0.7678, 0.6298], ["P", 0.3504, 0.6835, 0.9326]]}, "definitions": "The barrier for holes is the channel's valence edge less the insulator's, and that for electrons is the insulator's conduction edge less the channel's. By our own rule, the glass's valence edge passes over one filled level for every 20 anions, which in oxides usually puts it 0.2 to 0.7 eV under the highest, and with nitrogen can put it further. Its conduction edge passes over up to as many empty levels that are spread over fewer than ten atoms.", "run_times": ["r²SCAN and HSE06 on the channel's crystal (4 atoms): 11 s on 16 vCPUs (Intel Xeon).", "melt, quench and vibrations of the glass with PET-MAD, 6 runs (104 atoms): 1,196 to 1,385 s each on 4 vCPUs (Intel Xeon).", "r²SCAN relaxation of the glass in the DFT code, 6 runs (104 atoms): 151 to 1,055 s each on 16 vCPUs (AMD EPYC, Intel Xeon).", "levels of the glass in the DFT code, once with HSE06 and twice with dielectric-dependent PBE0, 6 runs (104 atoms): 420 to 605 s each on 16 vCPUs (AMD EPYC, Intel Xeon).", "melt and quench of the insulator on the channel with PET-MAD, 10 runs (294 atoms): 1,261 to 2,112 s each on 16 vCPUs (AMD EPYC).", "r²SCAN relaxation of the stack in the DFT code, 10 runs (384 atoms): 366 to 934 s each on 16 vCPUs (AMD EPYC, Intel Xeon)."]}